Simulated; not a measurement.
{"formula": "CdS", "space_group": "P6_3mc", "property": "point defect", "of": {"defect": "Li on Cd's site", "site": ["Cd", "2b", "1/3", "2/3", 0.8332]}, "method": {"name": "HSE06 supercell at one k-point, with the atoms held where r²SCAN+rVV10 left them after a search in PBEsol, and corrected for its size", "program": "VASP 6.6.1, with our DFT code for the band gap and the permittivities, and pydefect 0.10.1 for the correction", "known_error": "Only two deep acceptors' levels were checked, which were 0.06 and 0.13 eV deeper than measured; it binds localised holes less deeply than our study in r²SCAN, by up to 2 eV in the widest gaps."}, "notes": ["This Li has no valence electron left to give once the defect's charge is −1, so at +1 the further holes are on the host's atoms. Only the nearest neighbours are listed, so longer bonds may be left out.", "The remaining notes are on the crystal's structure and ground state.", "A crystal with this formula and space group has been made, but this one began from another, predicted structure, and needn't have the same arrangement of atoms.", "The gap in r²SCAN+rVV10 is typically 20 to 30% too narrow, by our tests."], "values": {"host_band_gap_eV": 2.17, "stable_charges": [1, -1], "transition_levels": [{"charges": "+1/-1", "above_valence_band_eV": 0.39, "below_conduction_band_eV": 1.78}]}, "structure": {"cell": {"a": 4.139, "c": 20.245}, "sites": [["Cd", "2a", 0, 0, 0], ["Cd", "2b", "1/3", "2/3", 0.1665], ["Cd", "2b", "1/3", "2/3", 0.8332], ["S", "2a", 0, 0, 0.1252], ["S", "2b", "1/3", "2/3", 0.2917], ["S", "2b", "1/3", "2/3", 0.9584]], "relaxed_in": "r²SCAN+rVV10", "starting_structure": "a calculated one from the Alexandria database"}, "ground_state": {"method": "r²SCAN+rVV10", "program": "our DFT code", "energy_above_hull_meV_per_atom": 0, "magnetic_order": "none"}, "notes_on_the_results": {"notes": ["Charges from +1 to −1 were calculated, in a supercell of 84 atoms whose images lie 11.0 Å apart. There, at one mean-value k-point, away from Γ, VASP relaxed twelve defect structures with PBEsol, and then, with r²SCAN+rVV10, the best at each charge that the defect held. A relaxation stops, often at its first step in the second functional, once it is predicted to gain under 4 meV more in the first or 8 meV in the second, and that gain is counted. One that runs out of steps may have up to 50 meV left. The size correction (after Kumagai and Oba) uses a static permittivity of 8.8 to 8.9 by axis. Of three sites it is on the one that is lowest at a charge of −1, by 0.01 and 0.02 eV in PBEsol. Its other charges were started only there, and on another site its levels may differ.", "VASP then ran HSE06 on four of the defect's structures and on the perfect cell, with the atoms held. Those are the states that were stable in r²SCAN or might become so, and the hybrid hasn't tested any other charge. The valence-band top is the perfect cell's highest level, moved by r²SCAN's step from its k-point to the true top, and the gap of 2.2 eV is HSE06's by our DFT code.", "As the Fermi level rises through the gap, the defect's charge goes from +1 to −1. (+1/−1) lies 0.39 eV above the valence-band top and 1.78 eV below the conduction-band bottom. It takes more than one electron at once (negative U), and there the charge 0 lies 0.22 eV higher.", "Counting from the valence-band top, the study from r²SCAN+rVV10's energies, in the same gap, has (+1/0) unsettled at 0.07 eV; (0/−1) at 0.34 eV. That study's energy at a charge of 0 isn't plain r²SCAN's, whose self-interaction tends to spread a carrier. The trapped hole's energy is taken from its orbital, as calculated in the same structure without that carrier.", "At a charge of −1, it has 4 S at 2.44 Å, where Cd had 4 S at 2.53 Å. At a charge of +1, it has 4 S at 2.30 to 2.42 Å, where Cd had 4 S at 2.53 Å, and lies 0.4 Å off the site, and 2 S atoms have moved 1.1 Å off their sites, and two S have formed a bond of 2.11 Å.", "With self-interaction taken out, the study in r²SCAN traps a hole 0.34 eV from the valence-band top, at a charge of 0. Methods can differ by half an eV or more on such a carrier, even on one structure."]}, "run_times": {"this_property": ["Our DFT code, r²SCAN single point, 2 runs (12 atoms): 14 s (72 k-points) and 17 s (162 k-points) on 4 vCPUs (Intel Xeon).", "Our DFT code, r²SCAN single point with band energies, 2 runs (12 atoms, 72 k-points): 14 s (bands at 3 k-points) and 25 s (bands at 32 k-points) on 4 vCPUs (Intel Xeon).", "Our DFT code, HSE06 single point (12 atoms, 72 k-points): 48 s on 16 vCPUs (AMD EPYC).", "Our DFT code, r²SCAN single point with band energies (12 atoms, 98 k-points, bands at 4 k-points): 17 s on 4 vCPUs (AMD EPYC).", "Our DFT code, r²SCAN DFPT Γ-point phonons, permittivity and Born charges with their ground state (12 atoms, 98 k-points, 200-point k-mesh for the density and further k-points of its own for the field's response): 59 s on 16 vCPUs (AMD EPYC).", "pydefect, finite-size charge corrections, 19 runs: 2 to 3 s each on 4 vCPUs, summing to 47 s.", "Its runs, timed or not, include those on the perfect crystal, and the semilocal search for the defect's structures."]}}